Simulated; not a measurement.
{"formula": "PrAgAl2", "space_group": "R-3m", "property": "Bader charges", "method": {"name": "r²SCAN, with Bader's analysis of the density", "program": "our DFT code", "known_error": "In our tests on ten compounds of lanthanides with 4f in the core, our DFT code's charge on the lanthanide was 0.03 to 0.08 e higher than VASP's, and no other element's differed by more."}, "notes": ["Sites are numbered by element in the order of the structure's list, and are given only where an element's atoms differ by 0.05 e or more.", "A Bader charge is not an oxidation state: in a salt it's usually smaller, and in an alloy it also counts how the atoms share the space.", "Our own script averages the atoms' charges, and gives any maximum of the density on a bond between two like atoms of a non-metal or metalloid to those atoms.", "Electrons between the atoms, as in an electride, count as an atom's unless the density has a maximum there.", "The remaining notes are on the crystal's structure and ground state.", "Pr is calculated as trivalent, with its 4f electrons held in the core, so their moment and levels are left out. Its PAW file is pslibrary's, regenerated with an added f projector that was set by agreement with VASP."], "structure": {"cell": {"a": 5.669, "c": 26.866}, "sites": [["Pr", "3a", 0, 0, 0], ["Pr", "6c", 0, 0, 0.1415], ["Ag", "3b", 0, 0, 0.5], ["Ag", "6c", 0, 0, 0.3353], ["Al", "18h", 0.1641, 0.8359, 0.2512]], "relaxed_in": "r²SCAN", "starting_structure": "a calculated one from the Materials Project"}, "values": {"mean_charges_e": {"Pr": 1.27, "Ag": -1.33, "Al": 0.03}, "charges_of_unlike_sites_e": {"Pr1": 1.46, "Pr2": 1.18, "Ag1": -1.26, "Ag2": -1.36}, "mean_basin_volumes_Å3": {"Pr": 22.2, "Ag": 24.5, "Al": 18.2}}, "ground_state": {"method": "r²SCAN", "program": "our DFT code", "energy_above_hull_meV_per_atom": 16, "magnetic_order_without_4f_moments": "none"}, "run_times": {"this_property": ["Our DFT code, r²SCAN single point with Bader charges (12 atoms, 392 k-points): 35 s on 4 vCPUs (AMD EPYC)."]}}